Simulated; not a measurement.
{"formula": "Ba2SrBi2", "space_group": "Cmc2_1", "property": "phonon spectrum", "method": {"name": "harmonic phonons by finite displacements in r²SCAN+rVV10", "program": "The DFT code for the forces and phonopy 4.13 for the interpolation, with our own scripts for the force constants and sums", "known_error": "In our tests of r²SCAN on insulators without moments, the highest optical frequency at Γ, without any longitudinal shift, was typically 1.3% from the measured one (91 crystals) and the entropy at 298 K 1.2% (62), with nine in ten within about 6 and 4%, but one soft polar mode was 30% too low."}, "notes": ["The force constants are from frozen waves at 6 distinct wavevectors, on a superlattice that is at least 10 Å across.", "The LO–TO splitting is from Born charges and ε∞ found by perturbation theory with r²SCAN.", "The optical frequencies at Γ are without the shift of the longitudinal modes.", "The sums over the modes are given whether or not the crystal survives to each temperature, and leave out anharmonicity and thermal expansion.", "An instability between the calculated wavevectors could be missed, as could a weak one to a uniform strain.", "The Debye temperature is that of a Debye spectrum with the same mean frequency, and can lie far from the usual one, which rests on the sound waves.", "The dispersion's lines are in the reciprocal axes of the conventional cell, and run from Γ up to the wave that doubles the primitive cell. A point with * is interpolated, which is least sure for the lowest branches, and can make a real mode imaginary. At ζ = 0 the longitudinal modes have their shift for that direction.", "Wavevectors q are in the reciprocal axes of the conventional cell. After ≡ comes the shortest equivalent one.", "The vibrations are calculated without spin–orbit coupling, which can shift them with such heavy atoms.", "The remaining notes are on the crystal's structure and ground state.", "Without spin–orbit coupling, the gap in r²SCAN+rVV10 of a compound of Pb, Bi or Po can be far wider than the real one, as it is in PbTe and Bi₂Te₃.", "With spin–orbit coupling a gap in r²SCAN+rVV10 is usually too narrow, so it needn't be nearer the real one than the gap without."], "structure": {"cell": {"a": 5.279, "b": 19.91, "c": 8.606}, "sites": [["Ba", "4a", 0, 0.0363, 0], ["Ba", "4a", 0, 0.2001, 0.3322], ["Sr", "4a", 0, 0.4014, 0.1591], ["Bi", "4a", 0, 0.1819, 0.7616], ["Bi", "4a", 0, 0.4365, 0.7822]], "relaxed_in": "r²SCAN+rVV10", "starting_structure": "a calculated one from the Alexandria database"}, "values": {"has_imaginary_modes": false, "highest_frequency_cm-1": 148, "optical_frequencies_at_gamma_cm-1": [35, 42, 44, 45, 46, 49, 51, 51, 61, 65, 65, 67, 68, 70, 72, 79, 81, 82, 84, 88, 92, 111, 117, 130, 132, 142, 143], "highest_longitudinal_frequency_at_gamma_cm-1": 148, "frequencies_at_zone_boundary_cm-1": {"q = (1, 0, 1/2) ≡ (0, 1, 1/2)": [11, 11, 36, 36, 43, 43, 43, 43, 47, 47, 58, 58, 68, 68, 70, 70, 71, 71, 75, 75, 79, 79, 98, 98, 117, 117, 134, 134, 143, 143], "q = (0, 0, 1/2)": [15, 15, 30, 30, 31, 31, 47, 47, 48, 48, 59, 59, 67, 67, 67, 67, 73, 73, 77, 77, 87, 87, 94, 94, 118, 118, 134, 134, 143, 143], "q = (1, 0, 0) ≡ (0, 1, 0)": [19, 27, 30, 31, 37, 42, 46, 47, 47, 50, 52, 56, 63, 66, 68, 69, 69, 74, 79, 80, 83, 86, 93, 101, 113, 115, 132, 136, 142, 144], "q = (1/2, 1/2, 1/2)": [20, 20, 35, 35, 43, 43, 51, 51, 53, 53, 62, 62, 67, 67, 70, 70, 74, 74, 81, 81, 86, 86, 88, 88, 114, 114, 135, 135, 142, 142], "q = (1/2, 1/2, 0)": [31, 32, 40, 41, 45, 45, 47, 49, 52, 56, 56, 61, 62, 67, 69, 70, 70, 74, 78, 81, 85, 86, 90, 90, 108, 117, 134, 135, 138, 143]}, "dispersion_cm-1": {"(ζ, 0, 0)": {"ζ = 0": [0, 0, 0, 35, 42, 44, 46, 47, 49, 51, 51, 61, 65, 65, 67, 68, 70, 72, 79, 82, 84, 88, 92, 103, 111, 117, 130, 132, 142, 148], "ζ = 1/2*": [30, 33, 40, 41, 46, 47, 48, 49, 51, 55, 57, 61, 63, 65, 68, 70, 75, 75, 77, 80, 84, 88, 89, 90, 108, 116, 135, 135, 138, 143], "ζ = 1": [19, 27, 30, 31, 37, 42, 46, 47, 47, 50, 52, 56, 63, 66, 68, 69, 69, 74, 79, 80, 83, 86, 93, 101, 113, 115, 132, 136, 142, 144]}, "(0, ζ, 0)": {"ζ = 0": [0, 0, 0, 35, 42, 44, 45, 46, 51, 51, 51, 61, 65, 65, 67, 68, 70, 72, 81, 82, 84, 86, 91, 102, 111, 117, 132, 135, 142, 143], "ζ = 1/2*": [11, 15, 22, 36, 40, 40, 44, 46, 50, 51, 54, 59, 63, 66, 68, 69, 71, 71, 80, 81, 84, 86, 92, 102, 112, 116, 132, 136, 142, 143], "ζ = 1": [19, 27, 30, 31, 37, 42, 46, 47, 47, 50, 52, 56, 63, 66, 68, 69, 69, 74, 79, 80, 83, 86, 93, 101, 113, 115, 132, 136, 142, 144]}, "(0, 0, ζ)": {"ζ = 0": [0, 0, 0, 37, 42, 45, 46, 49, 49, 51, 51, 61, 65, 65, 68, 68, 70, 72, 79, 81, 84, 88, 92, 95, 117, 117, 130, 135, 142, 143], "ζ = 1/4*": [12, 14, 17, 33, 34, 42, 45, 46, 50, 51, 54, 62, 64, 65, 68, 71, 71, 72, 77, 80, 86, 86, 93, 95, 117, 118, 132, 135, 143, 143], "ζ = 1/2": [15, 15, 30, 30, 31, 31, 47, 47, 48, 48, 59, 59, 67, 67, 67, 67, 73, 73, 77, 77, 87, 87, 94, 94, 118, 118, 134, 134, 143, 143]}}, "density_of_states": {"bin_width_cm-1": 10, "percent_of_modes": [0, 2, 4, 8, 12, 12, 13, 12, 11, 5, 1, 6, 0, 7, 6]}, "mean_frequency_cm-1": 74, "mean_frequency_by_element_cm-1": {"Ba": 68, "Sr": 111, "Bi": 62}, "debye_temperature_of_the_mean_frequency_K": 142, "widest_gap_cm-1": 12, "branch_groups": [{"branches": 26, "range_cm-1": [0, 118], "kinetic_energy_percent": {"Ba": 45, "Bi": 44, "Sr": 11}}, {"branches": 4, "range_cm-1": [130, 148], "kinetic_energy_percent": {"Sr": 78, "Bi": 16}}], "zero_point_energy_meV_per_atom": 13.8, "vibrational_free_energy_meV_per_atom": {"50 K": 11, "100 K": 0, "200 K": -38, "298 K": -88, "600 K": -287, "1000 K": -610}, "vibrational_entropy_J_per_K_mol_atoms": {"50 K": 13.8, "100 K": 27.7, "200 K": 44.0, "298 K": 53.8, "600 K": 71.1, "1000 K": 83.8}, "isochoric_heat_capacity_J_per_K_mol_atoms": {"50 K": 17.2, "100 K": 22.4, "200 K": 24.3, "298 K": 24.6, "600 K": 24.9, "1000 K": 24.9}, "isochoric_specific_heat_at_298_K_J_per_g_K": 0.158, "mean_on_site_force_constant_N_per_m": {"Ba": 42, "Sr": 70, "Bi": 57}, "rms_displacement_along_one_axis_at_298_K_Å": {"Ba": 0.159, "Sr": 0.141, "Bi": 0.148}, "rms_displacement_along_one_axis_at_0_K_Å": {"Ba": 0.047, "Sr": 0.047, "Bi": 0.041}, "rms_displacement_by_axis_at_298_K_Å": {"Ba": {"a": 0.136, "b": 0.156, "c": 0.183}, "Sr": {"a": 0.121, "b": 0.132, "c": 0.168}, "Bi": {"a": 0.12, "b": 0.137, "c": 0.18}}}, "ground_state": {"method": "r²SCAN+rVV10", "program": "dft", "energy_above_hull_meV_per_atom": 34, "magnetic_order": "none"}, "notes_on_the_results": {"notes": ["The zone's boundary is listed only where a wave doubles the cell. The softest mode there has 48% of its kinetic energy on Bi and 43% on Ba. Ba moves furthest."]}, "run_times": {"this_property": ["r²SCAN+rVV10 single point (10 atoms, 48 k-points): 22 s on 4 vCPUs (AMD EPYC).", "r²SCAN+rVV10 single point, 80 runs: from 10 s (10 atoms, 48 k-points) to 31 s (20 atoms, 24 k-points) on 16 vCPUs (AMD EPYC), summing to 27 min.", "r²SCAN DFPT permittivity and Born charges with their ground state (10 atoms, 48 k-points, 162-point k-mesh for the density and further k-points of its own for the field's response): 2.2 min on 16 vCPUs (AMD EPYC).", "phonopy, phonon spectrum and thermal properties from given force constants (10 atoms): 2 s on 4 vCPUs (Intel Xeon).", "phonopy, phonon density of states from given force constants (10 atoms): 1 s on 4 vCPUs (Intel Xeon).", "phonopy, phonon dispersion from given force constants (10 atoms): 2 s on 4 vCPUs (Intel Xeon).", "Together these used 7.8 vCPU-hours."]}}